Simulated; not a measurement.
{"material": "amorphous Ta₇₅La₁₉Zn₆ oxide", "nominal_atomic_percent": {"La": 5.9, "O": 68.94, "Ta": 23.29, "Zn": 1.86}, "how_its_cells_were_made": "The learned potential PET-MAD-S 1.6 cooled 6 melts of about 103 atoms (starting temperature 4200 to 4500 K) at 92 to 98 K/ps, with its pressure corrected to DFT's, to 45% of their starting temperature, and then to 300 K in a few ps. VASP, in r²SCAN+rVV10 without spin, then relaxed each glass's atoms and volume at 0 K. Springs kept the hot anions from pairing. So fast a quench leaves more disorder than a real glass has, and the composition may really crystallise or unmix.", "cell": "Number 4 of 5. One cell's values scatter about the glass's.", "atoms_in_the_cell": {"La": 6, "O": 71, "Ta": 24, "Zn": 2}, "structure": {"method": "A learned potential's quench, last relaxed in r²SCAN+rVV10 by our DFT code.", "cubic_cell_side_angstrom": 11.099, "positions_angstrom": {"La": [[5.92, 0.21, 8.47], [2.79, 8.65, 2.8], [3.33, 6.37, 11.0], [6.3, 8.68, 0.97], [1.3, 2.28, 0.21], [3.02, 7.23, 7.09]], "O": [[7.45, 2.15, 9.16], [11.04, 0.15, 0.86], [5.54, 7.19, 9.99], [6.04, 0.04, 1.61], [6.01, 5.85, 7.44], [9.58, 1.94, 7.28], [1.32, 7.92, 0.77], [0.34, 10.18, 9.53], [3.66, 2.1, 1.36], [3.34, 0.01, 8.19], [10.82, 9.23, 2.71], [2.94, 8.29, 9.47], [5.72, 4.95, 3.48], [4.71, 1.94, 7.25], [8.59, 3.48, 10.83], [4.18, 8.01, 1.17], [7.16, 1.24, 6.61], [8.3, 7.34, 8.92], [6.0, 3.48, 5.66], [9.84, 7.44, 7.12], [8.31, 0.54, 0.33], [5.16, 10.2, 10.44], [10.28, 6.25, 10.43], [3.42, 1.61, 5.2], [2.56, 6.15, 2.79], [10.77, 4.03, 1.39], [3.51, 10.93, 2.23], [2.18, 2.39, 9.0], [3.8, 5.2, 5.48], [1.27, 1.91, 2.55], [0.87, 3.82, 4.14], [5.13, 9.11, 3.31], [5.28, 1.72, 10.45], [7.23, 7.27, 2.52], [10.05, 5.34, 4.13], [3.27, 5.48, 8.64], [1.77, 10.99, 3.97], [7.51, 5.92, 5.18], [5.1, 4.33, 0.7], [2.65, 0.02, 10.8], [9.02, 10.2, 6.24], [9.76, 6.66, 1.84], [10.07, 0.29, 4.44], [1.82, 4.46, 10.56], [7.41, 9.1, 4.76], [8.42, 10.26, 2.69], [8.56, 4.8, 8.36], [1.65, 9.21, 7.44], [0.81, 6.09, 8.04], [5.12, 7.34, 5.58], [8.6, 10.28, 8.95], [1.5, 6.44, 5.34], [2.12, 3.57, 6.85], [6.71, 2.63, 1.59], [6.02, 4.36, 9.49], [3.14, 9.08, 5.3], [3.31, 3.57, 3.28], [10.3, 1.64, 9.85], [9.34, 2.89, 4.85], [10.8, 4.1, 8.82], [1.34, 0.7, 6.59], [7.35, 1.17, 4.21], [8.47, 4.58, 2.39], [9.36, 1.95, 2.46], [9.41, 7.65, 4.26], [5.24, 10.82, 5.78], [9.46, 9.08, 0.09], [0.09, 9.11, 5.19], [6.67, 9.07, 7.4], [7.66, 5.83, 11.02], [5.08, 1.85, 3.48]], "Ta": [[9.21, 2.86, 8.85], [8.82, 1.28, 5.62], [9.26, 5.09, 0.63], [7.78, 0.92, 2.15], [2.96, 1.41, 3.25], [10.66, 8.18, 1.2], [5.57, 9.09, 5.04], [1.77, 4.38, 8.64], [2.31, 5.08, 4.25], [8.46, 8.96, 7.68], [5.07, 3.59, 2.42], [1.55, 10.1, 5.72], [9.91, 10.92, 10.54], [4.42, 0.37, 0.55], [6.75, 6.11, 9.2], [9.25, 9.55, 4.3], [5.73, 5.35, 5.62], [2.21, 9.95, 9.24], [2.79, 1.8, 7.22], [5.58, 1.62, 5.39], [10.27, 3.65, 3.31], [10.04, 6.06, 8.56], [6.55, 3.1, 10.72], [8.3, 6.21, 3.51]], "Zn": [[0.03, 0.37, 2.79], [10.82, 7.0, 5.46]]}}, "density": {"method": "The volume that VASP's r²SCAN+rVV10 gave after the learned potential's quench.", "known_error": "It was 4% from the measured density (root mean square) in 45 oxide glasses and dense films.", "g_per_cm3": 7.82}, "thermal_conductivity": {"method": "Calculated by the harmonic theory of Allen and Feldman, in r²SCAN+rVV10 without spin, by our plane-wave PAW DFT code. That relaxed the cell's atoms again at its volume, to 0.003 eV/Å, and found its force constants by perturbation theory, at 500 eV and Γ. They were interpolated to 4×4×4 wavevectors, with the long-ranged forces of the Born charges. A mode's diffusivity sums its couplings to the others by the heat flux, and we gave that sum's delta function a Gaussian's standard deviation of 1 meV, which is four spacings of the lower half of the modes. The modes have Bose–Einstein statistics, and the structure is frozen at every temperature. Anharmonicity, the long free paths of sound waves, any electrons' heat and a film's interfaces are left out.", "known_error": "It usually reads low, and it failed its check on films. For about 55 bulk oxide glasses at room temperature, it gave a median 0.8 of the measured value, and 0.65 to 1.1 for eight in ten. About a quarter of those were measured as diffusivities, which we multiplied by our own heat capacities. For 19 oxide and nitride films the median was 0.8 too, but that range was 0.5 to 1.6, and it predicted the changes between one laboratory's films no better than assuming none. In–Zn and In–Ga–Zn oxides read 0.45 to 0.75, and no oxide of Hf or Zr could be checked. Other temperatures are nearly unchecked, and the cold values can be much lower still, as Si₃N₄'s was at 100 K.", "at_300_k_w_per_m_k": 0.731, "along_x_y_and_z_at_300_k_w_per_m_k": [0.687, 0.725, 0.781], "by_temperature_w_per_m_k": {"100 K": 0.381, "150 K": 0.514, "200 K": 0.611, "250 K": 0.681, "300 K": 0.731, "400 K": 0.795, "500 K": 0.831, "600 K": 0.853}}, "dielectric_response": {"method": "Perturbation theory in r²SCAN+rVV10 by our DFT code, on a shifted 2×2×2 mesh, with the ions' part from the harmonic modes at Γ. One soft mode can dominate that part in a cell.", "known_error": "These weren't themselves checked against measurements. In 356 oxide cells both constants were a median 2% above those of a method in VASP, whose static constant erred by about 25% against measured oxides. That one was 1.6 to 1.8 times too high for five of nine films with much La or Zr, and only 0.4 to 0.6 of the four highest measured constants, those of Nb₂O₅, SrTa₂O₆, LaLuO₃ and a bismuth borate.", "electronic_dielectric_constant": 4.47, "static_dielectric_constant": 23.0, "mean_born_charges_e": {"La": 4.5, "O": -2.51, "Ta": 6.08, "Zn": 2.53}}, "notes_on_the_results": {"remarks": ["One melt gave no relaxation. The relaxation stalled."]}, "run_times": ["r²SCAN+rVV10 relaxation, perturbation theory with a field and Allen–Feldman sums in our DFT code (103 atoms): 810 s on 16 vCPUs (AMD EPYC)."]}